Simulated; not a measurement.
{"formula": "Cu2MnTiS4", "space_group": "I-42m", "property": "magnetic ground state among collinear orders", "method": {"name": "r²SCAN", "program": "dft", "known_error": "On insulators without a U in our tests, it told rightly whether a magnet has a net moment or is an antiferromagnet in 124 of 135, missed measured ordered moments by 0.4 μB on average, and gave an order to 9 of 22 that really have none. Its competing phases and elements may have used one too. Put on one zero, their energies agreed within 0.13 meV per atom in nine of ten, but about one magnetic run in fifty ended in another state."}, "notes": ["The moments are spins alone, and a site's is that within a sphere whose radius is about 0.4 of its atom's shortest bond."], "caution": "Some of these results are doubtful; see the notes after them.", "structure": {"cell": {"a": 5.406, "c": 10.54}, "sites": [["Cu", "4d", 0, 0.5, 0.25], ["Mn", "2a", 0, 0, 0], ["Ti", "2b", 0, 0, 0.5], ["S", "8i", 0.2414, 0.2414, 0.3708]], "relaxed_in": "r²SCAN", "starting_structure": "a calculated one from the Alexandria database"}, "values": {"magnetic_order": "antiferromagnetic", "kind_of_order_is_decided_in_this_method": true, "net_moment_μB_per_formula_unit": 0.0, "site_moments_μB": {"Mn": [4.12, -4.12]}, "list_of_orders": [{"order": "the ground state's order (spins opposed in all of the Mn–Mn pairs at 5.41 Å and half at 6.51 Å)", "energy_meV_per_magnetic_atom": -8.3}, {"order": "spins opposed in half of the Mn–Mn pairs at 5.41 Å and half at 6.51 Å", "energy_meV_per_magnetic_atom": -7.7}, {"order": "spins opposed in none of the Mn–Mn pairs at 5.41 Å and all at 6.51 Å", "energy_meV_per_magnetic_atom": -1.0}, {"order": "parallel spins", "energy_meV_per_magnetic_atom": 0}]}, "ground_state": {"method": "r²SCAN", "program": "dft", "energy_above_hull_meV_per_atom": 36}, "notes_on_the_results": {"notes": ["By their coarse meshes of k-points, the list's energies can be several meV off.", "Spins are opposed in all of the Mn–Mn pairs at 5.41 Å and in half at 6.51 Å. The spins form alternating (110) layers, 3.8 Å apart.", "This is the lowest state found from four collinear starts. The list's distances and energies, per Mn, are from rougher runs with fewer k-points, on the structure relaxed from parallel spins. With the full k-points, and relaxed only where that promised a gain, this state lies 8.3 meV per Mn below parallel spins. Relaxing this order promised next to no gain, so its structure is the one to which the parallel start relaxed.", "Without a U, the gap in r²SCAN of a compound with moments on an open d shell can be several times too narrow."]}}